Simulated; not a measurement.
{"formula": "GeSeBr", "space_group": "C2/m", "property": "effective masses", "method": {"name": "r²SCAN+rVV10 without spin–orbit coupling or phonons, as the bare bands' conductivity masses, averaged over each edge's carriers at 300 K", "program": "The DFT code and BoltzTraP2 26.3.1", "known_error": "In our tests against HSE06 with spin–orbit coupling, r²SCAN's mean masses were 8% off for the electrons of 12 semiconductors and 13% off for the holes of nine, which were mostly too light."}, "notes": ["A carrier's mass is the harmonic mean over directions.", "The distance to the next band is the least at one k-point, among the states within 0.1 eV of the edge.", "Coordinates of k are in the reciprocal axes of the conventional cell.", "The remaining notes are on the crystal's structure and ground state.", "The gap in r²SCAN+rVV10 is typically 20 to 30% too narrow, by our tests."], "values": {"electron_mass_mₑ": 0.47, "electron_masses_by_direction_mₑ": {"along b": 0.19, "at 4° from a": 1.0, "at 4° from the normal to the ab plane": 4.8}, "electron_density_of_states_mass_mₑ": 1.2, "effective_density_of_conduction_states_at_300_K_per_cm3": 3.4e+19, "conduction_bottom_at": "near k = (0.1, 0, 0.2)", "distance_to_the_next_conduction_band_eV": 0.49, "hole_mass_mₑ": 0.9, "hole_masses_by_direction_mₑ": {"at 10° from the normal to the bc plane": 0.48, "at 10° from c": 1.3, "along b": 2.3}, "hole_density_of_states_mass_mₑ": 1.1, "effective_density_of_valence_states_at_300_K_per_cm3": 3.1e+19, "valence_top_at": "zone-boundary point k = (0, 0, 0.5)", "distance_to_the_next_valence_band_eV": 0.71}, "structure": {"cell": {"a": 13.82, "b": 3.645, "c": 9.972, "beta": 131.61}, "sites": [["Ge", "4i", 0.0908, 0, 0.1619], ["Se", "4i", 0.4173, 0, 0.6938], ["Br", "4i", 0.2755, 0, 0.2021]], "relaxed_in": "r²SCAN+rVV10", "starting_structure": "a calculated one from the Alexandria database"}, "ground_state": {"method": "r²SCAN+rVV10", "program": "dft", "energy_above_hull_meV_per_atom": 22, "magnetic_order": "none"}, "run_times": {"this_property": ["r²SCAN+rVV10 single point with band energies, 2 runs (6 atoms, 60 k-points): 8 s (bands at 1 k-point) and 9 s (bands at 85 k-points) on 4 vCPUs (Intel Xeon).", "r²SCAN+rVV10 single point with band energies, 4 runs (6 atoms, 60 k-points): from 11 s (bands at 255 k-points) to 15 s (bands at 288 k-points) on 16 vCPUs (Intel Xeon), summing to 50 s.", "BoltzTraP2, band interpolation and Boltzmann transport (6 atoms, 2 bands, 596 irreducible k-points): 6 s on 4 vCPUs (AMD EPYC).", "Together these used 15 vCPU-minutes."]}}